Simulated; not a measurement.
{"formula": "ZnMnIn2F6", "space_group": "Fm-3m", "property": "orbital make-up of the electronic states", "method": {"name": "r²SCAN+U (U = 1.7 eV on Mn), with Löwdin's projections of the states", "program": "our DFT code", "known_error": "In our tests on eleven compounds of Cr to Ni, VASP's U, which acts on other orbitals than our DFT code's, gave the d states 1 to 9 points more of the valence edge, in one made the lowest empty state another band's, and moved the d states' centre up by up to 0.4 eV and the anion's p down by up to 0.6 in the five where those were compared, while another choice of orbitals often changes a share by 10 to 60% of itself."}, "notes": ["Our DFT code projects the states on free atoms' orbitals, made orthogonal by Löwdin's method, and our own script averages over energy, so counts and shares are approximate.", "A shell's centre is the mean energy of the middle 80% of its filled states, over all its element's atoms, and its marks are the means around their 10% and 90% points. Its count includes its share of the bonds, so a formally empty shell has one too.", "What a shell has below the lowest energy that is counted, as in the 2s bands of N, O and F, is left out, so its count can be short.", "In our tests against measurement (in arXiv:1505.05245 and arXiv:2007.11150), r²SCAN put the d states of Zn and Cd 1.6 to 3.2 eV too high.", "Energies are from the valence-band top, and states are counted down to −12 eV, or −17 for Zn 3d and In 5s. A shell may have gaps between its marks, so its centre is a mean and needn't be a level. Weight in a distant band can pull a mark far out, and the centre too.", "The U lowers the filled states of the shell that it acts on and raises the empty ones, so these figures depend on its size.", "The shares of the highest filled and the lowest empty state are means over any states that are degenerate with them. Those within 0.3 eV can differ, since a flatter band nearby can outweigh that state.", "The rest of the states lies in shells that aren't named, such as most elements' outer s, or in no orbital, as between the atoms. Most metals' empty p shells aren't projected on, so their neighbours' counts and shares take in part of that weight.", "These states are calculated without spin–orbit coupling, which would split In 5p.", "The remaining notes are on the crystal's structure and ground state.", "In our tests on five chlorides and bromides, the gap in r²SCAN with a U was up to 1.5 eV too narrow. We have tested no fluoride, whose gap may be several eV too narrow.", "r²SCAN+U can choose the wrong magnetic order, or give one to a crystal that really has none."], "structure": {"cell": {"a": 8.356}, "sites": [["Zn", "4a", 0, 0, 0], ["Mn", "4b", 0.5, 0.5, 0.5], ["In", "8c", 0.25, 0.25, 0.25], ["F", "24e", 0.2451, 0, 0]], "relaxed_in": "r²SCAN+U (U = 1.7 eV on Mn)", "starting_structure": "a calculated one from the Alexandria database"}, "values": {"filled_shells": {"Zn 3d": {"electrons_per_atom": 10.0, "centre_eV": -4.74, "lower_mark_eV": -6.2, "upper_mark_eV": -2.8}, "Mn 3d": {"electrons_per_atom": 5.1, "centre_eV": -1.97, "lower_mark_eV": -5.2, "upper_mark_eV": -0.4}, "In 5s": {"electrons_per_atom": 1.9, "centre_eV": -1.36, "lower_mark_eV": -5.4, "upper_mark_eV": -0.2}, "In 5p": {"electrons_per_atom": 0.5, "centre_eV": -4.27, "lower_mark_eV": -5.7, "upper_mark_eV": -1.4}, "F 2p": {"electrons_per_atom": 5.7, "centre_eV": -4.24, "lower_mark_eV": -6.0, "upper_mark_eV": -2.5}}, "shares_within_0.3_eV_of_the_valence_band_top_percent": {"In 5s": 58, "F 2p": 28, "Mn 3d": 11, "Zn 3d": 1, "In 5p": 1, "the rest": 1}, "shares_within_0.3_eV_of_the_conduction_band_bottom_percent": {"In 5p": 72, "F 2p": 7, "Mn 3d": 3, "In 5s": 1, "the rest": 17}, "shares_of_the_highest_filled_state_percent": {"In 5s": 74, "F 2p": 25}, "shares_of_the_lowest_empty_state_percent": {"In 5p": 71, "F 2p": 7, "Mn 3d": 3, "the rest": 19}}, "ground_state": {"method": "r²SCAN+U", "program": "our DFT code", "energy_above_hull_meV_per_atom": 62, "magnetic_order": "antiferromagnetic"}, "run_times": {"this_property": ["Our DFT code, r²SCAN+U single point with density of states (20 atoms, 75 k-points, 700-point k-mesh for the density of states, spin-polarised): 47 s on 16 vCPUs (AMD EPYC)."]}}